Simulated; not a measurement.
{"formula": "Y3Pd2Sn3", "space_group": "Cmcm", "property": "electric field gradients and quadrupole couplings", "method": {"name": "r²SCAN", "program": "our DFT code", "known_error": "In our tests on 74 crystals, 83 quadrupole couplings of various elements lay typically 10% from the measured ones, and within 25% four times in five, though small ones can be far off."}, "notes": ["The gradients are for atoms at rest. Vzz is the tensor's principal value of largest size. A coupling is the size of eQVzz/h, for the isotope's tabulated quadrupole moment Q (Stone, IAEA, INDC(NDS)-0833, 2021). A site's number counts its element's sites in the structure's order.", "Spin–orbit coupling is left out, which can move the gradients at and beside Sn. In our tests it moved some heavy elements' by next to nothing, and Bi's in Bi₂Se₃ by over half.", "The gradient at Pd is what is left of large parts that cancel. In our repeats of gradients over 0.3 × 10²¹ V/m² that passed our other checks, our DFT code's and VASP's sizes differed by over a quarter at 3 of 36 sites of Pd and 12 of 55 of Pt."], "caution": "Some of these results are doubtful; see the notes after them.", "values": {"sites": {"Y1": {"Vzz_1e21_V_per_m2": -3.27, "asymmetry": 0.19}, "Y2": {"Vzz_1e21_V_per_m2": 2.5, "asymmetry": 0.63}, "Pd": {"Vzz_1e21_V_per_m2": 4.66, "asymmetry": 0.12, "Vzz_axis": "towards a neighbouring Sn", "isotope": "105Pd", "quadrupole_coupling_size_MHz": 74.3, "highest_NQR_line_MHz": 22.2}, "Sn1": {"Vzz_1e21_V_per_m2": 5.24, "asymmetry": 0.31}, "Sn2": {"Vzz_1e21_V_per_m2": 17.0, "asymmetry": 0.18}}}, "structure": {"cell": {"a": 4.539, "b": 10.931, "c": 15.185}, "sites": [["Y", "4c", 0, 0.1458, 0.25], ["Y", "8f", 0, 0.4164, 0.1096], ["Pd", "8f", 0, 0.2949, 0.6058], ["Sn", "4c", 0, 0.8546, 0.25], ["Sn", "8f", 0, 0.1232, 0.0375]], "relaxed_in": "r²SCAN", "starting_structure": "a guess, made by putting other elements into another crystal's structure, and relaxing or resizing it with learned potentials"}, "ground_state": {"method": "r²SCAN", "program": "our DFT code", "energy_above_hull_meV_per_atom": 7, "magnetic_order": "none"}, "notes_on_the_results": {"notes": ["Among the atoms of Pd, Vzz lies along 2 different directions.", "By Löwdin's projections, Pd's d orbitals hold 9.32 electrons, and dxy + dx²−y² − (dxz + dyz)/2 − dz² is −0.03, with z along the axis of Vzz. These counts move charge from anions to cations, so they compare only between sites with like neighbours, and to about 0.03 electron. A positive imbalance makes Vzz more positive, but uneven p orbitals, which aren't counted, often outweigh it.", "At Y1, Y2, Sn1 and Sn2, a coarser mesh of k-points may change the gradient by up to a quarter, or by 0.04 × 10²¹ V/m² where it is small."]}, "run_times": {"this_property": ["Our DFT code, r²SCAN single point with electric field gradients, 2 runs (16 atoms): 15 s (288 k-points) and 21 s (480 k-points) on 16 vCPUs (AMD EPYC).", "Our DFT code, r²SCAN single point (16 atoms, 288 k-points): 23 s on 16 vCPUs (AMD EPYC).", "Together these used 16 vCPU-minutes."]}}